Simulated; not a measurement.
{"formula": "Cs2LiBiCl6", "space_group": "Fm-3m", "property": "effective masses", "method": {"name": "r²SCAN+rVV10 without spin–orbit coupling or phonons, as the bare bands' conductivity masses, averaged over each edge's carriers at 300 K", "program": "The DFT code and BoltzTraP2 26.3.1", "known_error": "Without spin–orbit coupling, masses in compounds of Tl, Pb, Bi, Po or At can be far off, and in our tests on two lead chalcogenides were about four times the measured ones or more."}, "notes": ["The distance to the next band is the least at one k-point, among the states within 0.1 eV of the edge.", "Spin–orbit coupling on its heavy atoms can change the masses markedly.", "The remaining notes are on the crystal's structure and ground state.", "Without spin–orbit coupling, the gap in r²SCAN+rVV10 of a compound of Pb, Bi or Po can be far wider than the real one, as it is in PbTe and Bi₂Te₃.", "With spin–orbit coupling a gap in r²SCAN+rVV10 is usually too narrow, so it needn't be nearer the real one than the gap without."], "caution": "Some of these results are doubtful; see the notes after them.", "structure": {"cell": {"a": 10.498}, "sites": [["Cs", "8c", 0.25, 0.25, 0.25], ["Li", "4a", 0, 0, 0], ["Bi", "4b", 0.5, 0.5, 0.5], ["Cl", "24e", 0.2432, 0, 0]], "relaxed_in": "r²SCAN+rVV10", "starting_structure": "a calculated one from the Materials Project"}, "values": {"electron_mass_mₑ": 0.77, "electron_density_of_states_mass_mₑ": 2.7, "effective_density_of_conduction_states_at_300_K_per_cm3": 1.1e+20, "conduction_bottom_at": "L", "distance_to_the_next_conduction_band_eV": 0.0, "hole_mass_mₑ": 1.6, "hole_density_of_states_mass_mₑ": 6.2, "effective_density_of_valence_states_at_300_K_per_cm3": 3.9e+20, "valence_top_at": "X", "distance_to_the_next_valence_band_eV": 0.52}, "ground_state": {"method": "r²SCAN+rVV10", "program": "dft", "energy_above_hull_meV_per_atom": 0, "magnetic_order": "none"}, "notes_on_the_results": {"notes": ["With spin–orbit coupling the conduction bottom is at Γ, so the electrons' masses may differ from these."]}, "run_times": {"this_property": ["r²SCAN+rVV10 single point with band energies, 2 runs (10 atoms, 3×3×3 k-mesh): 6 s (bands at 16 k-points) and 8 s (bands at 27 k-points) on 4 vCPUs.", "r²SCAN+rVV10 single point with band energies, 4 runs (10 atoms, 3×3×3 k-mesh): from 6 s (bands at 96 k-points) to 9 s (bands at 242 k-points) on 16 vCPUs (AMD EPYC), summing to 31 s.", "BoltzTraP2, band interpolation and Boltzmann transport (10 atoms, 4 bands, 341 irreducible k-points): 9 s on 4 vCPUs (AMD EPYC).", "Together these used 9.8 vCPU-minutes."]}}